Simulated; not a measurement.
{"material": "amorphous Si₅₀Mg₂₈Sc₂₂ oxynitride with 17% N", "family": "silicate, aluminate and oxynitride glasses", "design": {"Al": 0, "Mg": 28, "Sr": 0, "La": 0, "Y": 0, "Sc": 22, "Ta": 0, "Ti": 0, "nitrogen": 17}, "nominal_atomic_percent": {"Si": 20.13, "Mg": 11.27, "Sc": 8.86, "O": 49.58, "N": 10.16}, "method": "A learned potential (a NEP fitted to r²SCAN) cooled 16 melts of about 400 atoms from 3907 K at 7 K/ps in LAMMPS. Anions were kept from pairing in the melts, and any percentage of N in the name is of the anions. The densities and neighbours are the potential's, at 300 K, over the 16 that stayed amorphous. The mean coordination counts the anions around a cation, which lie within 2.7 Å of Mg, 2.75 Å of Sc and 2.1 Å of Si, or 0.1 Å more for nitrogen. The neighbours are counted in the same way. The rest are means over small cells, which the potential quenched faster. r²SCAN in the DFT code relaxed the atoms without spin, in a cell whose volume the potential had set, and HSE06 was run on the result. A gap lies between a cell's highest filled and lowest empty levels at Γ, so tail and defect states count. The formation energy is from the elements' crystals and O₂ and N₂ molecules, with no correction. The quench is many orders of magnitude faster than any real melt's, and the glass has no hydrogen or pores, so a deposited film may be denser or lighter. This composition may crystallise, unmix or lose nitrogen when it is really melted.", "check_against_measurements": {"summary": "This method's density was compared with 56 measurements on bulk silicate, aluminate and oxynitride glasses, of which 23 were new after the potential's last refit. It was 4% low on average and 11% low at worst, in the only glass with Ta, and a change between two glasses was off by 3.7% (root mean square). Only one glass had Ti, and every one with nitrogen also had Mg, Sr, Sc, Y or La. The number density is the same quantity over the known mean mass, so it has the same errors. No deposited film was compared, and nor was any gap, formation energy or coordination number.", "properties": {"density": {"bar": "met", "least_change_taken_as_resolved": "8%"}, "number density": {"bar": "met", "least_change_taken_as_resolved": "8%"}}}, "density_g_per_cm3": {"mean": 2.909, "standard_error": 0.008}, "atoms_per_nm3": {"mean": 80.63, "standard_error": 0.226}, "mean_coordination": {"mean": 4.611, "standard_error": 0.011}, "formation_energy_ev_per_atom": {"mean": -2.728, "standard_error": 0.009}, "r2scan_gap_ev": {"mean": 3.214, "standard_error": 0.2}, "hse06_gap_ev": {"mean": 4.33, "standard_error": 0.169}, "each_glass_density_g_per_cm3": [2.843, 2.922, 2.857, 2.931, 2.89, 2.929, 2.972, 2.905, 2.886, 2.92, 2.902, 2.934, 2.874, 2.923, 2.943, 2.913], "neighbours": {"Mg": {"O": {"number": 4.248, "distance_angstrom": 2.095}, "N": {"number": 0.616, "distance_angstrom": 2.215}}, "Sc": {"O": {"number": 4.859, "distance_angstrom": 2.16}, "N": {"number": 0.814, "distance_angstrom": 2.261}}, "Si": {"O": {"number": 2.929, "distance_angstrom": 1.647}, "N": {"number": 1.074, "distance_angstrom": 1.715}}}, "small_cells": {"asked": 6, "relaxed": 6, "with_hse06": 6, "whose_relaxation_ended_early": 0, "with_crystalline_order": 0}, "run_times": ["a learned potential's quench at 7 K/ps in LAMMPS, 4 melts to a run, 4 runs (400 atoms): 4,741 to 4,844 s each on 4 vCPUs (AMD EPYC).", "a learned potential's quench of 6 small cells in LAMMPS (82 atoms): 257 s on 4 vCPUs (AMD EPYC).", "r²SCAN relaxation, 6 runs (77 to 82 atoms): 22 to 38 s each on 16 vCPUs (AMD EPYC).", "r²SCAN single point, 6 runs (77 to 82 atoms): 5 to 7 s each on 16 vCPUs (AMD EPYC).", "HSE06 single point, 6 runs (77 to 82 atoms): 29 to 131 s each on 16 vCPUs (AMD EPYC, Intel Xeon)."]}